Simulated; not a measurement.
{"formula": "Cu2RhIn", "space_group": "P4/mmm", "property": "relaxed structure and formation energy", "method": {"name": "r²SCAN", "program": "dft", "known_error": "On alloys and other crystals with few anions or none in our tests, it missed measured formation enthalpies by 0.05 eV per atom and volumes by 1.5% on average. Its competing phases and elements may have used any of our builds. Put on one zero, their energies agreed within 0.13 meV per atom in nine of ten, but about one magnetic run in fifty ended in another state."}, "notes": ["A learned potential took the relaxation's first steps, and DFT finished it. No distortion of lower symmetry was looked for, except any that an order of spins or orbitals brings, so the crystal may be unstable against one.", "The hull is built from a list of measured and predicted phases of these elements, in the same method. Most of those were relaxed by a learned potential and then loosely by DFT, which in a few left the potential's cell as it was.", "In our tests the cohesive energies of 22 transition metals missed by 0.4 eV per atom on average, and a compound carries its elements' errors in proportion.", "The states at the Fermi level are averaged over about 0.1 eV.", "The formation energy is relative to fcc Cu, fcc Rh and tetragonal In.", "Our list of phases has no other structure of this formula, so none was compared."], "values": {"formation_energy_eV_per_atom": -0.191, "energy_above_hull_meV_per_atom": 67, "cohesive_energy_eV_per_atom": 4.1, "band_gap_eV": 0.0, "states_at_fermi_level_per_eV_per_atom": 0.23, "unenhanced_sommerfeld_coefficient_mJ_per_K2_per_mol_of_atoms": 0.54, "density_g_per_cm3": 10.09, "volume_Å3_per_atom": 14.18, "magnetic_order": "none", "dimensions_of_bonding": 3, "is_polar": false, "nearest_neighbours_Å": {"Cu–Cu": 2.68, "Rh–In": 2.68}, "neighbours": {"Cu": "4 Cu at 2.68 Å, 4 Rh at 2.73 Å and 4 In at 2.73 Å [cuboctahedron]", "Rh": "4 In at 2.68 Å and 8 Cu at 2.73 Å [cuboctahedron]", "In": "4 Rh at 2.68 Å and 8 Cu at 2.73 Å [cuboctahedron]"}, "shortest_distances_of_other_pairs_Å": {"Rh–Rh": 3.8, "In–In": 3.8}, "lowest_mixture_of_other_formulas": [{"formula": "RhIn", "space_group": "Pm-3m", "share_of_atoms": 0.5, "formation_energy_eV_per_atom": -0.515, "structure_is_from": "the Materials Project"}, {"formula": "Cu", "share_of_atoms": 0.5}], "energy_above_that_mixture_meV_per_atom": 67}, "structure": {"cell": {"a": 3.796, "c": 3.937}, "sites": [["Cu", "2e", 0, 0.5, 0.5], ["Rh", "1a", 0, 0, 0], ["In", "1c", 0.5, 0.5, 0]], "relaxed_in": "r²SCAN", "before_relaxation": {"source": "a calculated one from the Alexandria database", "space_group": "P4/mmm", "cell": {"a": 3.84, "c": 3.994}, "sites": [["Cu", "2e", 0, 0.5, 0.5], ["Rh", "1a", 0, 0, 0], ["In", "1c", 0.5, 0.5, 0]]}}, "notes_on_the_results": {"notes": ["No lower state came from starting with parallel spins.", "Its electrons could fill whole bands, but these overlap the next by at least 1.51 eV."]}, "run_times": {"relaxation_and_ground_state": ["The learned potential PET-MAD, first guess at the structure, which DFT may not use (4 atoms): 14 s on 4 vCPUs (AMD EPYC).", "r²SCAN single point, 4 runs (4 atoms): from 3 s (588 k-points, light settings) to 8 s (588 k-points, spin-polarised, light settings) on 4 vCPUs, summing to 21 s.", "r²SCAN relaxation (4 atoms, 640 k-points, 5 steps): 11 s on 4 vCPUs (Intel Xeon).", "r²SCAN relaxation (4 atoms, 3,564 k-points, 5 steps): 7 s on 16 vCPUs (AMD EPYC).", "r²SCAN single point with band energies (4 atoms, 768 k-points, bands at 322 k-points): 9 s on 4 vCPUs (Intel Xeon).", "Together these used 5.5 vCPU-minutes."]}}